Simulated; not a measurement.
{"formula": "Y2PdGe2", "space_group": "C2/m", "property": "magnetic ground state among collinear orders", "method": {"name": "r²SCAN", "program": "dft", "known_error": "On metals with no moment on V to Ni or in an f shell in our tests, it told rightly whether a magnet has a net moment or is an antiferromagnet in 4 of 7, gave moments to 7 of 18 that have no magnetic order, and made weak magnets' moments several times too large. Its competing phases and elements may have used any of our builds. Put on one zero, their energies agreed within 0.13 meV per atom in nine of ten, but about one magnetic run in fifty ended in another state."}, "notes": ["The moments are spins alone, and a site's is that within a sphere whose radius is about 0.4 of its atom's shortest bond.", "A label such as Y1 counts that element's sites, in the structure's order.", "The polarisation is averaged over about 0.1 eV.", "r²SCAN can give a metal moments that are too large, or that the real one lacks, and can choose the wrong order."], "caution": "Some of these results are doubtful; see the notes after them.", "structure": {"cell": {"a": 10.615, "b": 4.31, "c": 10.294, "beta": 117.74}, "sites": [["Y", "4i", 0.0076, 0, 0.3273], ["Y", "4i", 0.1861, 0, 0.1056], ["Pd", "4i", 0.2752, 0, 0.6466], ["Ge", "4i", 0.3626, 0, 0.4336], ["Ge", "4i", 0.4787, 0, 0.1163]], "relaxed_in": "r²SCAN", "starting_structure": "a calculated one from the Alexandria database"}, "values": {"magnetic_order": "ferromagnetic", "kind_of_order_is_decided_in_this_method": true, "net_moment_μB_per_formula_unit": 0.55, "magnetisation_T": 0.061, "site_moments_μB": {"Y1": 0.05, "Y2": 0.16}, "spin_polarisation_at_fermi_level_percent": 40, "list_of_orders": [{"order": "parallel spins", "energy_meV_per_magnetic_atom": 0}, {"order": "spins opposed in all of the Y2–Y2 pairs at 7.74 Å", "energy_meV_per_magnetic_atom": 7.4}, {"order": "no moments", "energy_meV_per_magnetic_atom": 41}]}, "ground_state": {"method": "r²SCAN", "program": "dft", "energy_above_hull_meV_per_atom": 13}, "notes_on_the_results": {"notes": ["By their coarse meshes of k-points, the list's energies can be several meV off.", "This is the lowest state found from 14 collinear starts. The list's distances and energies, per magnetic atom, are from rougher runs with fewer k-points, on the structure relaxed from parallel spins. With the full k-points, and relaxed only where that promised a gain, the best other state lies 6.7 meV per magnetic atom higher. Most of the moment lies outside the spheres of the atoms that count as magnetic, so these energies aren't couplings between those atoms' spins. The atoms that count as magnetic here are half of the Y."]}}